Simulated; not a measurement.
{"formula": "Ti2RhGa", "space_group": "F-43m", "property": "Bader charges", "method": {"name": "r²SCAN, with Bader's analysis of the density", "program": "our DFT code", "known_error": "In our tests on over 100 crystals, our DFT code's and VASP's mean charges of an element differed by 0.01 e in the median, and by about 0.3 e at most, in perchlorates, where our DFT code's match a calculation with all the electrons."}, "notes": ["Sites are numbered by element in the order of the structure's list, and are given only where an element's atoms differ by 0.05 e or more.", "A Bader charge is not an oxidation state: in a salt it's usually smaller, and in an alloy it also counts how the atoms share the space.", "Our own script averages the atoms' charges, and gives any maximum of the density on a bond between two like atoms of a non-metal or metalloid to those atoms.", "Electrons between the atoms, as in an electride, count as an atom's unless the density has a maximum there.", "The remaining notes are on the crystal's structure and ground state.", "r²SCAN can give a metal moments that are too large, or that the real one lacks, and can choose the wrong order."], "structure": {"cell": {"a": 6.21}, "sites": [["Ti", "4a", 0, 0, 0], ["Ti", "4c", 0.25, 0.25, 0.25], ["Rh", "4b", 0.5, 0.5, 0.5], ["Ga", "4d", 0.75, 0.75, 0.75]], "relaxed_in": "r²SCAN", "starting_structure": "a calculated one from the Open Quantum Materials Database"}, "values": {"mean_charges_e": {"Ti": 1.05, "Rh": -1.66, "Ga": -0.44}, "charges_of_unlike_sites_e": {"Ti1": 0.98, "Ti2": 1.12}, "mean_basin_volumes_Å3": {"Ti": 11.2, "Rh": 21.6, "Ga": 15.9}}, "ground_state": {"method": "r²SCAN", "program": "our DFT code", "energy_above_hull_meV_per_atom": 54, "magnetic_order": "ferromagnetic"}, "run_times": {"this_property": ["Our DFT code, r²SCAN single point with Bader charges (4 atoms, 15×15×15 k-mesh, spin-polarised): 62 s on 4 vCPUs (Intel Xeon)."]}}